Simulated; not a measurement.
{"formula": "BaBr2", "space_group": "P-62m", "property": "band gap under pressure", "method": {"name": "r²SCAN+rVV10, from cells of slightly less and more volume with the shape and atoms relaxed, at 0 K", "program": "dft", "known_error": "In our tests of r²SCAN on nine mostly stiff crystals without moments, the gap's dE/d ln V was on average 1.0 eV from the measured one and its dE/dP 7 meV per GPa, though a soft crystal's error per GPa can be many times that."}, "notes": ["The remaining notes are on the crystal's structure and ground state.", "The gap of a halide in r²SCAN+rVV10 is typically 25 to 35% too narrow, by our tests."], "values": {"gap_slope_with_pressure_meV_per_GPa": -45.1, "gap_slope_with_log_volume_eV": 1.5, "least_direct_gap_slope_with_log_volume_eV": 1.5, "hydrostatic_bulk_modulus_GPa": 33.2}, "measured": ["Measured on BaBr2 (Pnma): bulk modulus 38.6 GPa."], "structure": {"cell": {"a": 8.482, "c": 4.826}, "sites": [["Ba", "1a", 0, 0, 0], ["Ba", "2d", "1/3", "2/3", 0.5], ["Br", "3f", 0.4093, 0, 0], ["Br", "3g", 0.7435, 0, 0.5]], "relaxed_in": "r²SCAN+rVV10", "starting_structure": "a calculated one from the Materials Cloud three-dimensional crystals database, as copied in the data set Massive Atomic Diversity"}, "ground_state": {"method": "r²SCAN+rVV10", "program": "dft", "energy_above_hull_meV_per_atom": 0, "band_gap_eV": 4.25, "magnetic_order": "none"}, "notes_on_the_results": {"notes": ["With 2% less and more volume (steps of 0.02 in ln V), and the shape and atoms relaxed, the pressure changes by +0.69 and −0.63 GPa, which is a bulk modulus of 33.2 GPa. Each 1% of volume changes a by 0.29% and c by 0.43%.", "The r²SCAN+rVV10 gap changes by −32 meV when squeezed and by +28 meV when stretched, so dE/d ln V is 1.50 eV and dE/dP is −45.1 meV per GPa.", "The gap stays direct, so the least direct gap has nearly the same slope."]}, "run_times": {"this_property": ["r²SCAN+rVV10 relaxation in a fixed cell, 5 runs (9 atoms, 200 k-points): from 7 s (1 step) to 12 s (2 steps) on 16 vCPUs (AMD EPYC), summing to 47 s.", "r²SCAN+rVV10 single point with band energies, 3 runs (9 atoms, 45 k-points, bands at 24 k-points): 14 to 16 s each on 4 vCPUs (AMD EPYC), summing to 45 s.", "Together these used 16 vCPU-minutes."]}}